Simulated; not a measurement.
{"formula": "Y2Pd4Au3", "space_group": "C2/m", "property": "plasma frequency and Fermi velocity", "method": {"name": "r²SCAN", "program": "The DFT code and BoltzTraP2 26.3.1", "known_error": "In our tests on 28 metals, its plasma frequencies missed the measured ones by 13% in the median and were mostly too high, most of all in the magnets Fe and FeSn, at 1.7 and 2.6 times the measured."}, "notes": ["BoltzTraP2 interpolated the bands from 893 irreducible k-points. The sums over the Fermi surface are at 300 K, without spin–orbit coupling. The plasma frequency is Drude's, unscreened. All electrons are taken to have one mean free path λ, which isn't calculated. Correlations that make electrons heavier are left out."], "structure": {"cell": {"a": 8.602, "b": 4.567, "c": 8.481, "beta": 88.89}, "sites": [["Y", "4i", 0.376, 0, 0.233], ["Pd", "4i", 0.0505, 0, 0.3356], ["Pd", "4i", 0.3148, 0, 0.91], ["Au", "2a", 0, 0, 0], ["Au", "4i", 0.2835, 0, 0.5847]], "relaxed_in": "r²SCAN", "starting_structure": "a calculated one from the Alexandria database"}, "values": {"plasma_frequency_eV": 4.3, "rms_fermi_velocity_1e5_m_per_s": 6.23, "resistivity_times_mean_free_path_1e-16_ohm_m2": 17.3, "lowest_plasma_frequency_eV": 3.28, "highest_plasma_frequency_eV": 5.07, "resistivity_times_mean_free_path_along_best_axis_1e-16_ohm_m2": 12.7, "resistivity_times_mean_free_path_along_worst_axis_1e-16_ohm_m2": 28.8}, "ground_state": {"method": "r²SCAN", "program": "dft", "energy_above_hull_meV_per_atom": 86, "magnetic_order": "none"}, "notes_on_the_results": {"notes": ["The plasma frequency is 5.07 eV at 20° from a, 4.36 along b and 3.28 at 20° from the normal to the ab plane, with a root mean square of 4.30. On their own k-mesh, these sums have 0.34 states per eV and atom at the Fermi level.", "The resistivity times λ is 12.7 × 10⁻¹⁶ Ω m² at 22° from a, 16.8 along b and 28.8 at 22° from the normal to the ab plane, with a harmonic mean of 17.3."]}, "run_times": {"this_property": ["r²SCAN single point with band energies, 5 runs (9 atoms, 300 k-points): from 8 s (bands at 124 k-points) to 45 s (bands at 320 k-points) on 16 vCPUs, summing to 2.4 min.", "BoltzTraP2, band interpolation and Boltzmann transport, 3 runs (9 atoms, 5 bands): from 4 s (124 irreducible k-points) to 6 s (893 irreducible k-points) on 4 vCPUs (Intel Xeon), summing to 15 s.", "Together these used 40 vCPU-minutes."]}}